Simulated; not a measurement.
{"formula": "KGaBr3", "space_group": "P2_1/m", "property": "Bader charges", "method": {"name": "r²SCAN+rVV10, with Bader's analysis of the density", "program": "our DFT code", "known_error": "In our tests on over 100 crystals, our DFT code's and VASP's mean charges of an element differed by 0.01 e in the median, and by about 0.3 e at most, in perchlorates, where our DFT code's match a calculation with all the electrons."}, "notes": ["A Bader charge is not an oxidation state: in a salt it's usually smaller, and in an alloy it also counts how the atoms share the space.", "Our own script averages the atoms' charges, and gives any maximum of the density on a bond between two like atoms of a non-metal or metalloid to those atoms.", "The remaining notes are on the crystal's structure and ground state.", "The gap of a halide in r²SCAN+rVV10 is typically 25 to 35% too narrow, by our tests."], "caution": "The crystal's structure or ground state is in some doubt; see the notes after the results.", "values": {"mean_charges_e": {"K": 0.85, "Ga": 0.99, "Br": -0.61}, "mean_basin_volumes_Å3": {"K": 22.2, "Ga": 16.7, "Br": 42.7}}, "structure": {"cell": {"a": 6.576, "b": 12.333, "c": 9, "beta": 94.37}, "sites": [["K", "2a", 0, 0, 0], ["K", "2d", 0.5, 0, 0.5], ["Ga", "2e", 0.0237, 0.25, 0.4832], ["Ga", "2e", 0.178, 0.25, 0.7384], ["Br", "2e", 0.6571, 0.25, 0.4666], ["Br", "2e", 0.9064, 0.25, 0.9019], ["Br", "4f", 0.0973, 0.0957, 0.3338], ["Br", "4f", 0.3804, 0.0964, 0.8204]], "relaxed_in": "r²SCAN+rVV10", "starting_structure": "a guess, made by putting other elements into another crystal's structure, and relaxing or resizing it with learned potentials"}, "ground_state": {"method": "r²SCAN+rVV10", "program": "our DFT code", "energy_above_hull_meV_per_atom": 31, "magnetic_order": "none"}, "notes_on_the_results": {"notes": ["The basins leave out 8% of the cell, where the density is under 0.001 electrons per bohr³.", "The remaining notes are on the crystal's structure and ground state.", "The crystal's relaxation moved far from the starting structure.", "The crystal lies 31 meV per atom above another structure of this formula, one from OQMD in space group P2_1/c."]}, "run_times": {"this_property": ["Our DFT code, r²SCAN+rVV10 single point with Bader charges (20 atoms, 48 k-points): 26 s on 16 vCPUs (Intel Xeon)."]}}